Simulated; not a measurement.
{"series": "Scattering at the faces of Al4Ca (space group I4/mmm), flat and bare", "what_changes": "the face", "about": "These values are gathered from the members' own records, and the series may have further members that aren't given here. A pair of members is compared in the methods that have both. The methods disagree on it if two put it in opposite orders, each by more than any stated margin, and it's otherwise too close to tell if one is within that margin. Signs are counted likewise. A percentage is null where the mean size is within the margin. Agreement between methods doesn't show that they're right.", "quantities": [{"quantity": "drift_lost", "methods_and_checks": ["Plane-wave PAW DFT in the DFT code gave the probabilities with which the face reflects each Bloch state at the Fermi level of a half-infinite crystal into each other one. Boltzmann's equation then gave what that costs a current along the face, with the crystal's own band velocities and one mean free path for all states. Nothing is fitted. Each face is flat, and was relaxed in r²SCAN in its smallest repeat. All methods share those structures. Faces and their endings were chosen by their geometry, and not by their energies. drift_lost is 0 for a face that keeps every electron's velocity along it, and 1 for a diffuse one, and it passes 1 where electrons are turned back. One minus it is the specularity that gives a thick film the same resistivity under Fuchs' boundary condition on this crystal's own Fermi surface. That isn't the one that the free-electron formula would fit, nor the share that keeps its wavevector. The added resistivity times the thickness is for one such face on a film that is much thicker than the mean free path, and doesn't depend on that path. Both are means over the current's directions in the face, unless one is named. A point defect's cross-section is the rise in drift_lost over the flat bare face's, times the area for each defect. The atoms are frozen. Left out are roughness on scales beyond the cell, any conduction by surface states or by a covering layer itself, collisions while an electron lingers at the face, and a thin film's own quantised bands. This method missed its lab check. The main method differed from 14 measured rises in resistivity of thin single-crystal films, of 6 elemental metals, by a factor of 1.8 on average (all too low), with a guessed roughness or cover and the other face diffuse. In the one magnet it was over fourfold too low. It differed from 12 measured effects of covering or roughening a face by a factor of 2.0 on average, and on differences between one metal's covers did hardly better than predicting none. Nearly all of those measurements are from one laboratory. No compound has a firm check. Earlier calculations of scattering at faces missed too. For adsorbates in eight small cells, a cutoff of 570 eV, a thicker slab and a denser self-consistent mesh each moved drift_lost by at most 1.5%, four times the summed k-points by at most 3% (but one bare face's by 7%), and a deeper and finer relaxation by at most 6%. Cells 1.5 times as wide moved it by at most 3% for four rough faces and by +13% for an oxidised one, and raised four lone adsorbates' cross-sections by 0 to 23%. A smearing of 0.2 eV can itself change a face's reflections. Quantum wave packets, in tight-binding models fitted to DFT, were run on wide unrelaxed films 4 to 10 nm thick, with a lifetime of 15 fs. Their rise over the bulk's resistivity was the following multiple of this model's for the same finite film: 1.07 to 1.4 for rough Cu(111) and Cu(100), 1.4 to 1.6 for rough Rh(111), 1.6 to 2.4 for rough Mo(100), 0.8 to 0.9 for flat Cu(111), 1.2 to 1.3 for flat Rh(111), and 1.6 to 1.9 for flat Mo(100). On flat Cu(100) they gave a rise of 2 to 4%, where this model gives under 0.5%."], "members": [{"member": "Al4Ca(001), ending in Al that lies 1.53 Å above the next layer, of Al (cut 1)", "note": "Its values are averaged over the thermal window at 300 K, and aren't the Fermi level's alone. With one lifetime in place of one path, its drift_lost in r²SCAN is 0.21. Its own record has a doubt.", "r²SCAN": 0.207, "PBEsol": 0.186, "LAK": 0.212}, {"member": "Al4Ca(100)", "note": "Its values are averaged over the thermal window at 300 K, and aren't the Fermi level's alone. With one lifetime in place of one path, its drift_lost in r²SCAN is 0.27.", "r²SCAN": 0.279, "PBEsol": 0.275, "LAK": 0.28}], "agreement": {"margin": 0.02, "all methods": {"on_each_member's_sign": {"agree": 2, "disagree": 0}, "on_each_pair's_order": {"agree": 1, "disagree": 0}}, "PBEsol against r²SCAN": {"on_each_member's_sign": {"agree": 2, "disagree": 0}, "on_each_pair's_order": {"agree": 1, "disagree": 0}, "mean_difference": -0.0125, "mean_absolute_difference_as_percent_of_the_mean_size": 5.1, "mean_absolute_difference_in_changes_between_members_as_percent_of_their_mean_size": 23.6}, "LAK against r²SCAN": {"on_each_member's_sign": {"agree": 2, "disagree": 0}, "on_each_pair's_order": {"agree": 1, "disagree": 0}, "mean_difference": 0.003, "mean_absolute_difference_as_percent_of_the_mean_size": 1.2, "mean_absolute_difference_in_changes_between_members_as_percent_of_their_mean_size": 5.6}}}, {"quantity": "one face's added resistivity times the film's thickness, in µΩ cm nm", "methods_and_checks": ["Plane-wave PAW DFT in the DFT code gave the probabilities with which the face reflects each Bloch state at the Fermi level of a half-infinite crystal into each other one. Boltzmann's equation then gave what that costs a current along the face, with the crystal's own band velocities and one mean free path for all states. Nothing is fitted. Each face is flat, and was relaxed in r²SCAN in its smallest repeat. All methods share those structures. Faces and their endings were chosen by their geometry, and not by their energies. drift_lost is 0 for a face that keeps every electron's velocity along it, and 1 for a diffuse one, and it passes 1 where electrons are turned back. One minus it is the specularity that gives a thick film the same resistivity under Fuchs' boundary condition on this crystal's own Fermi surface. That isn't the one that the free-electron formula would fit, nor the share that keeps its wavevector. The added resistivity times the thickness is for one such face on a film that is much thicker than the mean free path, and doesn't depend on that path. Both are means over the current's directions in the face, unless one is named. A point defect's cross-section is the rise in drift_lost over the flat bare face's, times the area for each defect. The atoms are frozen. Left out are roughness on scales beyond the cell, any conduction by surface states or by a covering layer itself, collisions while an electron lingers at the face, and a thin film's own quantised bands. This method missed its lab check. The main method differed from 14 measured rises in resistivity of thin single-crystal films, of 6 elemental metals, by a factor of 1.8 on average (all too low), with a guessed roughness or cover and the other face diffuse. In the one magnet it was over fourfold too low. It differed from 12 measured effects of covering or roughening a face by a factor of 2.0 on average, and on differences between one metal's covers did hardly better than predicting none. Nearly all of those measurements are from one laboratory. No compound has a firm check. Earlier calculations of scattering at faces missed too. For adsorbates in eight small cells, a cutoff of 570 eV, a thicker slab and a denser self-consistent mesh each moved drift_lost by at most 1.5%, four times the summed k-points by at most 3% (but one bare face's by 7%), and a deeper and finer relaxation by at most 6%. Cells 1.5 times as wide moved it by at most 3% for four rough faces and by +13% for an oxidised one, and raised four lone adsorbates' cross-sections by 0 to 23%. A smearing of 0.2 eV can itself change a face's reflections. Quantum wave packets, in tight-binding models fitted to DFT, were run on wide unrelaxed films 4 to 10 nm thick, with a lifetime of 15 fs. Their rise over the bulk's resistivity was the following multiple of this model's for the same finite film: 1.07 to 1.4 for rough Cu(111) and Cu(100), 1.4 to 1.6 for rough Rh(111), 1.6 to 2.4 for rough Mo(100), 0.8 to 0.9 for flat Cu(111), 1.2 to 1.3 for flat Rh(111), and 1.6 to 1.9 for flat Mo(100). On flat Cu(100) they gave a rise of 2 to 4%, where this model gives under 0.5%."], "members": [{"member": "Al4Ca(001), ending in Al that lies 1.53 Å above the next layer, of Al (cut 1)", "note": "Its values are averaged over the thermal window at 300 K, and aren't the Fermi level's alone. With one lifetime in place of one path, its drift_lost in r²SCAN is 0.21. Its own record has a doubt.", "r²SCAN": 4.27, "PBEsol": 3.49, "LAK": 4.55}, {"member": "Al4Ca(100)", "note": "Its values are averaged over the thermal window at 300 K, and aren't the Fermi level's alone. With one lifetime in place of one path, its drift_lost in r²SCAN is 0.27.", "r²SCAN": 16.3, "PBEsol": 14.12, "LAK": 16.81}], "agreement": {"margin": 0.3, "all methods": {"on_each_member's_sign": {"agree": 2, "disagree": 0}, "on_each_pair's_order": {"agree": 1, "disagree": 0}}, "PBEsol against r²SCAN": {"on_each_member's_sign": {"agree": 2, "disagree": 0}, "on_each_pair's_order": {"agree": 1, "disagree": 0}, "mean_difference": -1.48, "mean_absolute_difference_as_percent_of_the_mean_size": 14.4, "mean_absolute_difference_in_changes_between_members_as_percent_of_their_mean_size": 11.6}, "LAK against r²SCAN": {"on_each_member's_sign": {"agree": 2, "disagree": 0}, "on_each_pair's_order": {"agree": 1, "disagree": 0}, "mean_difference": 0.395, "mean_absolute_difference_as_percent_of_the_mean_size": 3.8, "mean_absolute_difference_in_changes_between_members_as_percent_of_their_mean_size": 1.9}}}]}